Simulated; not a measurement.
{"formula": "Cu2Ga2Te3S", "space_group": "C2", "property": "point defect", "of": {"defect": "Mg on Ga's site"}, "method": {"name": "r²SCAN+rVV10 supercell at one k-point, searched from several starting structures in PBEsol, corrected for its size, and set against HSE06's band edges", "program": "VASP 6.6.1, with our DFT code for the band edges and the permittivity, and pydefect 0.10.1 for the correction", "known_error": "Twenty-four acceptors' levels were 0.26 eV from measured ones on average, and mostly too deep; formation energies were 0.5 eV off for Schottky and Frenkel pairs, nearly all in halides, and a like calculation of neutral oxygen vacancies was 0.8 eV off."}, "notes": ["Charges from +1 to −1 were calculated, in a supercell of 48 atoms whose images lie 10.9 Å apart. There, at one mean-value k-point, away from Γ, VASP relaxed eight defect structures with PBEsol, and then, with r²SCAN+rVV10, the best at each charge that the defect held. A relaxation stops, often at its first step in the second functional, once it is predicted to gain under 4 meV more in the first or 8 meV in the second, and that gain is counted. One that runs out of steps may have up to 50 meV left. The size correction (after Kumagai and Oba) uses a static permittivity of 12.4 to 13.4 by axis.", "Only the nearest neighbours are listed, so longer bonds may be left out.", "The remaining notes are on the crystal's structure and ground state.", "r²SCAN+rVV10 puts Cu's and Ag's filled d levels too high, so such a compound's gap is typically 0.6 to 1.1 eV too narrow, and can close."], "values": {"host_band_gap_eV": 1.48, "stable_charges": [0, -1], "transition_levels": [{"charges": "0/-1", "above_valence_band_eV": 0.04, "below_conduction_band_eV": 1.44, "kind": "shallow acceptor"}], "formation_energy_with_fermi_level_at_valence_band_top_eV": {"0": 1.12, "-1": 1.16}, "formation_energy_with_fermi_level_in_mid_gap_eV": 0.42, "growth_for_these_energies": {"favours_the_defect": "most", "chemical_potentials_from_elements_at_0_K_eV": {"Mg": -2.51, "Ga": -1.02}, "in_equilibrium_with": ["the phases into which the crystal would decompose, in its place", "solid CuGaS₂ from the Materials Project", "solid CuGaTe₂ from the Materials Project", "solid MgS from the Materials Project", "solid Cu₂GaTe₃ from Alexandria"]}}, "structure": {"cell": {"a": 12.885, "b": 5.837, "c": 5.816, "beta": 116.17}, "sites": [["Cu", "4c", 0.113, 0, 0.8357], ["Ga", "4c", 0.1194, 0.4545, 0.3866], ["Te", "2a", 0, 0.7312, 0], ["Te", "4c", 0.2495, 0.7221, 0.7656], ["S", "2b", 0, 0.2252, 0.5]], "relaxed_in": "r²SCAN+rVV10", "starting_structure": "a calculated one, made by putting other elements into a structure from the Materials Project or the Crystallography Open Database and relaxing it with the learned potential PET-OMat"}, "ground_state": {"method": "r²SCAN+rVV10", "program": "our DFT code", "energy_above_hull_meV_per_atom": 29, "magnetic_order": "none"}, "notes_on_the_results": {"notes": ["Aligned by the mean electrostatic potential, HSE06's valence-band top lies 0.46 eV below r²SCAN+rVV10's, and its conduction-band bottom 0.20 eV above r²SCAN+rVV10's, whose gap is 0.81 eV with the supercell's settings. These values leave out spin–orbit coupling, which narrows the ground state's gap by 0.09 eV. Unless it is said below, a deep level stays put while those edges move, so its depth changes by that edge's shift.", "The level (0/−1) is shallow: no deeper state of its hole was found by a search that began in PBEsol, and a hydrogen-like model with a calculated band mass of 0.44 free-electron masses binds it by roughly 0.036 eV.", "At a charge of −1, it has 1 S at 2.39 Å and 3 Te at 2.71 to 2.74 Å, where Ga had 1 S at 2.34 Å and 3 Te at 2.61 to 2.64 Å.", "These energies put the crystal 29 meV per atom above its competing phases of other formulas, which is within the functional's error, so it is taken as level with them, which narrows the chemical potentials' range or fixes them.", "With the Fermi level less than 0.32 eV below the conduction-band bottom its energy is below zero, so it would form until it had pushed the Fermi level back."]}, "run_times": {"this_property": ["Our DFT code, r²SCAN single point, 2 runs (8 atoms): 10 s (48 k-points) and 20 s (200 k-points) on 4 vCPUs (AMD EPYC).", "Our DFT code, r²SCAN single point with band energies, 2 runs (8 atoms): 8 s (5×5×5 k-mesh, bands at 4 k-points) and 17 s (135 k-points, bands at 179 k-points) on 16 vCPUs.", "Our DFT code, r²SCAN single point with band energies (8 atoms, 135 k-points, bands at 5 k-points): 18 s on 4 vCPUs (AMD EPYC).", "Our DFT code, HSE06 single point with band energies (8 atoms, 75 k-points, bands at 2 k-points): 91 s on 16 vCPUs (AMD EPYC).", "Our DFT code, r²SCAN DFPT Γ-point phonons, permittivity and Born charges with their ground state (8 atoms, 135 k-points, 320-point k-mesh for the density and further k-points of its own for the field's response): 5.6 min on 4 vCPUs (AMD EPYC 9R45).", "pydefect, finite-size charge corrections, 7 runs: 2 s each on 4 vCPUs, summing to 14 s.", "Its runs, timed or not, include those on the perfect crystal, and any on an element, but not those behind its hull of competing phases."]}}